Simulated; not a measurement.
{"formula": "CaAuZn2Ga", "space_group": "Imm2", "property": "optical response and colour of a metal", "method": {"name": "r²SCAN", "program": "dft", "known_error": "In our tests on 21 metals, its reflectance near 633 nm missed the measured one by 4 percentage points in the median, but by 19 to 28 in copper, TiN and AuAl₂, and in an earlier test by 38 in VN."}, "notes": ["The spectrum is that of independent particles, without local fields or spin–orbit coupling. The free electrons' damping isn't calculated, but taken as 0.1 eV. The transitions between bands are smeared by 0.1 eV, and their lifetimes, which would smooth peaks and dips, are left out.", "A reflectance is a flat surface's at normal incidence, and the colour is that of its mirror reflection in daylight. They and ε are means over polarisations. The film is free-standing and has that mean ε, and the sunlight is AM1.5G. The sphere is far smaller than the wavelength, and a value for a range is a mean over photon energy.", "r²SCAN puts the filled d bands of Au too high, so any transitions from them begin too low, in a true metal by some tenths of an eV.", "The lowest plasmon is taken as the first energy at which ε₁ rises through zero with an ε₂ under 2, or under 5 if that zero is sharp. The strongest peak of energy loss can lie far higher. Over 8 eV ε₁ often grazes zero, so the plasmon can be many eV wide, and another zero could have counted. Its energy hasn't been tested against measurement."], "values": {"unscreened_plasma_energy_of_free_electrons_eV": 6.5, "least_unscreened_plasma_energy_over_polarisations_eV": 6.02, "polarisation_of_plasmon_and_onset": "along a", "lowest_plasmon_eV": 11.79, "interband_onset_eV": null, "reflectance_percent": {"450 nm": 67, "550 nm": 72, "633 nm": 75, "650 nm": 74}, "permittivity_at_633_nm": {"ε1": -18, "ε2": 17}, "interband_ε2": {"0.5 eV": 67, "0.75 eV": 27, "1 eV": 26, "1.25 eV": 26, "1.5 eV": 23, "2 eV": 15, "3 eV": 6.3, "5 eV": 5.5}, "plasmonic_quality_−ε1/ε2_at_633_nm": 1.0, "colour_CIELAB": {"L*": 88, "a*": -1, "b*": 6, "C*": 6}, "sunlight_absorbed_by_an_opaque_piece_percent": 27, "daylight_through_a_10_nm_film_percent": 28, "width_of_hyperbolic_range_eV": 0.0, "absorption_of_a_small_sphere_in_water_um2_per_um3": {"400 to 700 nm": 23, "700 to 1350 nm": 4.1}, "mean_interband_ε2_from_800_to_2500_nm": 30}, "structure": {"cell": {"a": 4.164, "b": 4.165, "c": 11.176}, "sites": [["Ca", "2a", 0, 0, 0], ["Au", "2a", 0, 0, 0.3901], ["Zn", "2a", 0, 0, 0.6169], ["Zn", "2b", 0, 0.5, 0.2459], ["Ga", "2b", 0, 0.5, 0.7474]], "relaxed_in": "r²SCAN", "starting_structure": "a calculated one from the Alexandria database"}, "ground_state": {"method": "r²SCAN", "program": "dft", "energy_above_hull_meV_per_atom": 49, "magnetic_order": "none"}, "notes_on_the_results": {"notes": ["The free electrons' plasma energy is 6.50 eV (6.8 along a, 6.7 along b and 6.0 along c). The plasmon is given for light polarised along a, where the crystal conducts best. With the transitions between bands, the lowest plasmon lies at 11.79 eV, where that polarisation's ε₁ rises through zero and ε₂, with the free electrons' part, is 0.86.", "Up to 8 eV, the mean ε₂ of the transitions between bands has a local peak of 9.2 at 3.6 eV. For light polarised along a, the ε₂ of the transitions between bands is already over 1 at 0.3 eV, the lowest energy that is looked at, so no onset is given. A clear window, in which it stays under 1 just above the plasmon, is looked for only where the plasmon lies under 5 eV.", "At 633 nm, depending on the polarisation, it reflects 80% along a, 73% along b and 71% along c, a contrast of 9 points.", "Between 0.5 and 5 eV, a small sphere of it in water absorbs with its most prominent peak at 2.88 eV, where its cross-section for each volume is 53 μm² per μm³ and ε is −2.7 + 4.9i for the polarisation that absorbs most. By 5 eV that cross-section has risen further, to 96. The sphere's plasmon needs ε₁ near −3.5 and a small ε₂."]}, "run_times": {"this_property": ["r²SCAN single point with independent-particle optics (5 atoms, 768 k-points, 384-point k-mesh for the optics, 69 bands, k·p interpolation between the k-points): 59 s on 4 vCPUs (AMD EPYC)."]}}